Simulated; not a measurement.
{"formula": "Tl2MnBr4", "space_group": "P2_1/m", "property": "band gap", "method": {"name": "HSE06, without phonons or spin–orbit coupling, but for the values that name the coupling", "program": "dft", "known_error": "In our tests on 44 magnetic insulators of 3d metals, HSE06 missed the measured gap, mostly an edge of absorption, by 0.7 eV on average, and was usually too wide."}, "notes": ["HSE06's band edges were sought on its k-mesh, at points where the ground state's bands lie at or near their edges, and where its own levels pointed to a narrower gap. So a place that symmetry doesn't fix is usually taken from those bands, and is only rough.", "Excitations within a partly filled d shell can absorb light far below this gap.", "That is with the moments along c, and is only an estimate, since a magnet's band edges may be other states in the two methods.", "Coordinates of k are in the reciprocal axes of the conventional cell.", "The remaining notes are on the crystal's structure and ground state.", "r²SCAN+U+rVV10 can choose the wrong magnetic order, or give one to a crystal that really has none."], "values": {"band_gap_eV": 4.1, "gap_type": "indirect", "valence_top_at": "zone-boundary point k = (0.5, 0, 0)", "conduction_bottom_at": "near k = (0.5, 0.3, 0)", "least_direct_gap_eV": 4.21, "least_direct_gap_at": "zone-boundary point k = (0.5, 0, 0)", "band_gap_with_spin_orbit_eV": 3.67, "sizes_of_the_largest_moments_within_atomic_spheres_μB": {"Mn": 4.39}}, "structure": {"cell": {"a": 7.15, "b": 7.352, "c": 9.288, "beta": 109.24}, "sites": [["Tl", "2e", 0.2055, 0.25, 0.0438], ["Tl", "2e", 0.272, 0.25, 0.575], ["Mn", "2e", 0.7845, 0.25, 0.2081], ["Br", "2e", 0.5687, 0.25, 0.3696], ["Br", "2e", 0.6047, 0.25, 0.9272], ["Br", "4f", -0.0247, 0.0092, 0.7237]], "relaxed_in": "r²SCAN+U+rVV10 (U = 1.7 eV on Mn)", "starting_structure": "a calculated one from the Alexandria database"}, "ground_state": {"method": "r²SCAN+U+rVV10", "program": "dft", "energy_above_hull_meV_per_atom": 49, "band_gap_eV": 3.56, "band_gap_with_spin_orbit_eV": 3.14, "magnetic_order": "antiferromagnetic"}, "notes_on_the_results": {"notes": ["At their nearest, the two edges' k-points lie 0.26 Å⁻¹ apart.", "The gap with spin–orbit coupling is HSE06's, less the 0.43 eV that the coupling takes from the gap in r²SCAN+U+rVV10 on this structure."]}, "run_times": {"this_property": ["HSE06 single point with band energies (14 atoms, 18 k-points, bands at 10 k-points, spin-polarised): 49 s on 16 vCPUs (AMD EPYC)."]}}